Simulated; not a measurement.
{"formula": "La2RhPdGe4", "space_group": "Amm2", "property": "plasma frequency and Fermi velocity", "method": {"name": "r²SCAN", "program": "The DFT code and BoltzTraP2 26.3.1", "known_error": "In our tests on 28 metals, its plasma frequencies missed the measured ones by 13% in the median and were mostly too high, most of all in the magnets Fe and FeSn, at 1.7 and 2.6 times the measured."}, "notes": ["BoltzTraP2 interpolated the bands from 528 irreducible k-points. The sums over the Fermi surface are at 300 K, without spin–orbit coupling. The plasma frequency is Drude's, unscreened. All electrons are taken to have one mean free path λ, which isn't calculated. Correlations that make electrons heavier are left out."], "structure": {"cell": {"a": 4.388, "b": 4.398, "c": 17.321}, "sites": [["La", "2a", 0, 0, 0], ["La", "2b", 0.5, 0, 0.2164], ["Rh", "2a", 0, 0, 0.7902], ["Pd", "2b", 0.5, 0, 0.4296], ["Ge", "2a", 0, 0, 0.3578], ["Ge", "2a", 0, 0, 0.6501], ["Ge", "2b", 0.5, 0, 0.5721], ["Ge", "2b", 0.5, 0, 0.8566]], "relaxed_in": "r²SCAN", "starting_structure": "a calculated one from the Open Quantum Materials Database"}, "values": {"plasma_frequency_eV": 4.37, "rms_fermi_velocity_1e5_m_per_s": 5.44, "resistivity_times_mean_free_path_1e-16_ohm_m2": 15.0, "lowest_plasma_frequency_eV": 2.4, "highest_plasma_frequency_eV": 5.18, "resistivity_times_mean_free_path_along_best_axis_1e-16_ohm_m2": 10.7, "resistivity_times_mean_free_path_along_worst_axis_1e-16_ohm_m2": 43.0}, "ground_state": {"method": "r²SCAN", "program": "dft", "energy_above_hull_meV_per_atom": 3, "magnetic_order": "none"}, "notes_on_the_results": {"notes": ["The plasma frequency is 5.18 eV along a, 4.98 along b and 2.40 along c, with a root mean square of 4.37. On their own k-mesh, these sums have 0.52 states per eV and atom at the Fermi level.", "The resistivity times λ is 10.7 × 10⁻¹⁶ Ω m² along a, 12.1 along b and 43.0 along c, with a harmonic mean of 15.0."]}, "run_times": {"this_property": ["r²SCAN single point with band energies (8 atoms, 270 k-points, bands at 88 k-points): 34 s on 4 vCPUs (AMD EPYC).", "r²SCAN single point with band energies, 4 runs (8 atoms, 270 k-points): from 19 s (bands at 216 k-points) to 24 s (bands at 528 k-points) on 16 vCPUs, summing to 83 s.", "BoltzTraP2, band interpolation and Boltzmann transport, 3 runs (8 atoms, 6 bands): from 6 s (88 irreducible k-points) to 7 s (528 irreducible k-points) on 4 vCPUs (AMD EPYC), summing to 20 s.", "Together these used 26 vCPU-minutes."]}}